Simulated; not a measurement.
{"material": "VPd₂ on Si(111)", "family": "metallic compounds on silicon and germanium", "design": {"semiconductor": "Si", "face": "(111)", "contact": "VPd2"}, "name": "VPd₂ on Si(111)", "semiconductor": "Si", "semiconductor_face": "(111)", "contact": "VPd2", "contact_structure": "relaxed from COD 1523676", "contact_space_group": "Immm", "spin": "none, so any magnetic order is left out", "terminating_element": null, "segregated_element": null, "method": "Periodic cells of alternating semiconductor and contact, each with two interfaces and its own orientation of the contact, which takes the strain. The learned potential PET-MAD chose each cell's endings and arrangement. Our DFT code then relaxed all but the semiconductor's middle in r²SCAN (PAW, 480 eV). A barrier joins r²SCAN's Fermi level to the bulk's HSE06 band edges through the electrostatic potential in that middle, with spin–orbit coupling in the valence edge. It and the interface energy are means of the cell's two interfaces. The interface energy is against the bulk semiconductor and the strained contact, whose strain energy is the learned potential's, at the chemical potentials given, which are in the middle of any range that is left free, and against the pure element for any added atoms. That with no reservoir has each cell at the potentials that favour it least, of those that the two crystals allow. A relaxation has settled once its forces are under 0.12 eV/Å and the next step promises under 0.03 eV, or once they are under 0.35 eV/Å and two steps have gained under 0.03 eV.", "check_against_measurements": {"summary": "This method failed its comparison with measurements on such contacts. Against published barriers of 12 compound contacts on Si and Ge, half of them sputtered nitrides and most with one reading, it was 0.30 eV off (root mean square). The difference between two contacts was 0.36 eV off, which is worse than the 0.26 eV of predicting none, and had the right sign in only 7 of 18 pairs that differ by 0.2 eV or more. Three of the nitrides, including the worst miss, had an amorphous layer at the interface, which the calculation lacks, but it fails without them too. SiGe and interface energies are unchecked. So these values are this method's, and aren't known to be a real contact's.", "properties": {}}, "notes": ["every interface is clean and at 0 K; the search lets the outer 3 to 4 Å of each crystal mix, which for a reactive metal can take up most or all of the contact, as that may be only 11 Å thick", "the search is short and can miss the lowest arrangement, and the barriers have no image lowering or band bending", "the k-mesh is shifted to leave out the zone's centre, so states at a band's very edge aren't sampled; a negative barrier means that the Fermi level lies in the band, and its size is rough", "VASP supplied the band edges' small steps from the k-mesh to the true extrema, and the spin–orbit shift"], "caution": "Some of these results are doubtful; see the notes after them.", "electron_barrier_eV": 0.72, "hole_barrier_eV": 0.4, "hse06_band_gap_eV": 1.12, "interface_energy_J_per_m2": -1.46, "interface_energy_with_no_reservoir_J_per_m2": -1.1, "values_are": "means over the cells", "cells_without_a_result": 0, "barrier_standard_error_eV": 0.1, "barrier_standard_error_is": "from the 0.14 eV by which such a contact's cells usually scatter", "chemical_potentials_against_the_elements_eV": {"Si": 0.0, "V": -0.42, "Pd": -0.21}, "cells": [{"contact_face": "(001)", "contact_strains_percent": [2.0, -2.0], "area_angstrom2": 102.5, "formula": "Pd84Si125V30", "electron_barrier_eV": 0.7, "hole_barrier_eV": 0.42, "interface_energy_J_per_m2": -0.93, "depth_of_the_deepest_atom_whose_bonding_differs_from_the_bulks_angstrom": 3.9, "k_mesh": [4, 2, 1], "largest_force_eV_per_angstrom": 0.059, "relaxation_settled": true, "thickest_mixed_layer_angstrom": 4.2, "contact_atoms": 114, "contact_atoms_over_3.6_angstrom_from_the_semiconductors": 45, "structure_from_the_learned_potential": {"lattice_angstrom": [[7.693, 0.0, 0.0], [0.0, 13.324, 0.0], [-2.432, 4.031, 39.132]], "species": ["V", "V", "V", "V", "V", "V", "V", "V", "V", "V", "Si", "Si", "Pd", "Pd", "Pd", "Pd", "Pd", "Pd", "Pd", "Pd", "Si", "Si", "Pd", "Pd", "Pd", "Pd", "Si", "Si", "Pd", "Si", "Pd", "Si", "Si", "Pd", "Pd", "Pd", "Pd", "Pd", "Si", "Pd", "Si", "Si", "Si", "Pd", "Si", "Pd", "Si", "Si", "Si", "Si", "Si", "Si", "Si", "Si", "Si", "Si", "Si", "Si", "Si", "Si", "Si", "Si", "Si", "Si", "Si", "Si", "Si", "Si", "Si", "Si", "Si", "Si", "Si", "Si", "Si", "Si", "Si", "Si", "Si", "Si", "Si", "Si", "Si", "Si", "Si", "Si", "Si", "Si", "Si", "Si", "Si", "Si", "Si", "Si", "Si", "Si", "Si", "Si", "Si", "Si", "Si", "Si", "Si", "Si", "Si", "Si", "Si", "Si", "Si", "Si", "Si", "Si", "Si", "Si", "Si", "Si", "Si", "Si", "Si", "Si", "Si", "Si", "Si", "Si", "Si", "Si", "Si", "Si", "Si", "Si", "Si", "Si", "Si", "Si", "Si", "Si", "Si", "Si", "Si", "Si", "Si", "Si", "Si", "Pd", "Pd", "Pd", "Si", "Si", "Pd", "Si", "Si", "Si", "Pd", "Pd", "Pd", "Pd", "Si", "Si", "Si", "Pd", "Pd", "Si", "Pd", "Pd", "Pd", "Si", "Pd", "Si", "Si", "Pd", "Pd", "Pd", "Pd", "Pd", "Pd", "Pd", "Pd", "Si", "Si", "V", "V", "V", "V", "V", "V", "V", "V", "V", "V", "Pd", "Pd", "Pd", "Pd", "Pd", "Pd", "Pd", "Pd", "Pd", "Pd", "Pd", "Pd", "Pd", "Pd", "Pd", "Pd", "Pd", "Pd", "Pd", "Pd", "V", "V", "V", "V", "V", "V", "V", "V", "V", "V", "Pd", "Pd", "Pd", "Pd", "Pd", "Pd", "Pd", "Pd", "Pd", "Pd", "Pd", "Pd", "Pd", "Pd", "Pd", "Pd", "Pd", "Pd", "Pd", "Pd"], "cartesian_positions_angstrom": [[3.845, 5.134, -15.843], [3.887, 8.024, -15.809], [3.896, 2.364, -15.801], [7.664, 10.562, -15.679], [7.633, 13.277, -15.626], [3.826, 10.54, -15.688], [3.873, 13.184, -15.684], [7.71, 5.264, -15.585], [7.716, 2.595, -15.571], [7.676, 7.926, -15.564], [1.99, 9.143, -14.541], [2.044, 1.178, -14.465], [1.755, 11.999, -14.282], [5.692, 11.802, -14.254], [5.773, 1.164, -14.228], [5.377, 6.526, -14.182], [2.331, 3.708, -14.149], [5.679, 9.16, -14.184], [2.381, 6.614, -14.137], [5.371, 3.805, -14.069], [7.697, 4.155, -13.432], [7.749, 6.842, -13.371], [0.369, 10.003, -12.998], [3.444, 10.301, -12.901], [3.618, 0.065, -12.888], [0.427, 1.909, -12.846], [3.839, 5.11, -12.767], [4.101, 7.927, -12.68], [7.285, 12.601, -12.222], [5.849, 10.513, -12.066], [6.407, 5.441, -11.842], [5.637, 0.999, -11.805], [1.874, 12.063, -11.799], [1.792, 7.976, -11.769], [1.537, 5.048, -11.718], [3.756, 2.699, -11.744], [3.983, 6.442, -10.719], [6.757, 2.827, -10.641], [2.005, 10.026, -10.587], [4.885, 12.22, -10.626], [2.981, 0.64, -10.565], [0.105, 6.839, -10.546], [1.631, 2.889, -10.526], [4.428, 9.278, -10.525], [0.433, 0.628, -10.459], [7.253, 9.253, -10.438], [4.856, 4.293, -10.352], [5.775, 9.917, -8.446], [3.839, 0.018, -8.353], [3.857, 6.68, -8.342], [5.818, 3.347, -8.294], [1.927, 10.025, -8.236], [1.923, 3.298, -8.205], [0.017, 6.695, -8.2], [7.697, 0.034, -8.223], [3.896, 11.106, -7.523], [3.854, 4.467, -7.478], [7.645, 11.099, -7.515], [5.742, 1.132, -7.493], [5.75, 7.766, -7.449], [1.961, 7.787, -7.461], [0.02, 4.46, -7.457], [1.933, 1.091, -7.406], [5.77, 7.773, -5.104], [1.923, 7.773, -5.104], [0.0, 11.104, -5.104], [5.77, 1.11, -5.104], [3.846, 11.104, -5.104], [1.923, 1.11, -5.104], [0.0, 4.442, -5.104], [3.846, 4.442, -5.104], [0.0, 8.883, -4.318], [3.846, 8.883, -4.318], [1.923, 12.214, -4.318], [0.0, 2.221, -4.318], [5.77, 12.214, -4.318], [3.846, 2.221, -4.318], [1.923, 5.552, -4.318], [5.77, 5.552, -4.318], [0.0, 8.883, -1.963], [3.846, 8.883, -1.963], [1.923, 12.214, -1.963], [0.0, 2.221, -1.963], [5.77, 12.214, -1.963], [3.846, 2.221, -1.963], [1.923, 5.552, -1.963], [5.77, 5.552, -1.963], [1.923, 9.993, -1.178], [5.77, 9.993, -1.178], [3.846, 13.324, -1.178], [1.923, 3.331, -1.178], [0.0, 0.0, -1.178], [5.77, 3.331, -1.178], [3.846, 6.662, -1.178], [0.0, 6.662, -1.178], [1.923, 9.993, 1.178], [5.77, 9.993, 1.178], [3.846, 13.324, 1.178], [1.923, 3.331, 1.178], [7.693, 13.324, 1.178], [5.77, 3.331, 1.178], [3.846, 6.662, 1.178], [7.693, 6.662, 1.178], [3.846, 11.104, 1.963], [0.0, 11.104, 1.963], [5.77, 1.11, 1.963], [3.846, 4.442, 1.963], [1.923, 1.11, 1.963], [0.0, 4.442, 1.963], [5.77, 7.773, 1.963], [1.923, 7.773, 1.963], [3.846, 11.104, 4.318], [7.693, 11.104, 4.318], [5.77, 1.11, 4.318], [3.846, 4.442, 4.318], [1.923, 1.11, 4.318], [7.693, 4.442, 4.318], [5.77, 7.773, 4.318], [1.923, 7.773, 4.318], [5.77, 12.214, 5.104], [1.923, 12.214, 5.104], [0.0, 2.221, 5.104], [5.77, 5.552, 5.104], [3.846, 2.221, 5.104], [1.923, 5.552, 5.104], [0.0, 8.883, 5.104], [3.846, 8.883, 5.104], [1.958, 12.237, 7.416], [7.711, 8.811, 7.418], [3.869, 2.186, 7.434], [5.793, 12.161, 7.483], [-0.029, 2.195, 7.451], [3.906, 8.824, 7.516], [5.711, 5.576, 7.516], [1.923, 5.566, 7.574], [1.944, 9.996, 8.036], [5.851, 9.948, 8.314], [3.88, -0.014, 8.287], [0.026, 13.286, 8.234], [1.938, 3.264, 8.249], [5.735, 3.338, 8.297], [7.62, 6.659, 8.407], [3.821, 6.672, 8.515], [6.217, 0.462, 10.1], [0.072, 2.928, 9.949], [1.202, 5.722, 10.363], [1.568, 10.489, 10.241], [6.701, 9.668, 10.562], [6.437, 7.063, 10.668], [3.819, 13.38, 10.669], [0.44, 12.504, 10.777], [2.545, 2.469, 10.559], [5.048, 3.119, 10.636], [4.082, 10.96, 10.336], [3.642, 6.988, 10.934], [1.022, 8.434, 11.505], [3.369, 4.692, 11.313], [6.832, 4.757, 11.28], [7.377, 1.5, 11.924], [6.178, 11.627, 11.941], [1.938, 0.599, 12.133], [3.04, 9.57, 11.948], [5.296, 9.068, 12.398], [1.326, 3.724, 12.335], [5.051, 0.924, 12.585], [1.36, 6.326, 12.785], [1.165, 11.093, 12.725], [5.283, 6.713, 12.824], [5.184, 3.51, 13.014], [7.034, 5.195, 13.724], [7.199, 2.512, 14.04], [3.431, 5.19, 13.702], [7.306, 7.979, 13.928], [3.102, 7.929, 13.747], [3.542, 10.733, 13.966], [7.313, 13.157, 13.925], [3.191, 2.43, 14.009], [6.962, 10.504, 14.042], [3.375, 13.22, 14.153], [5.284, 1.241, 15.376], [1.442, 9.43, 15.292], [1.446, 11.891, 15.332], [1.371, 6.522, 15.357], [1.402, 3.94, 15.288], [5.329, 12.016, 15.391], [5.231, 9.206, 15.352], [5.251, 6.63, 15.332], [5.224, 3.865, 15.464], [1.418, 1.172, 15.42], [7.194, 10.589, 16.619], [3.372, 10.589, 16.66], [7.208, 13.263, 16.665], [3.354, 13.253, 16.683], [7.205, 2.599, 16.686], [3.311, 2.6, 16.672], [7.166, 5.256, 16.562], [3.32, 5.265, 16.546], [7.204, 7.929, 16.608], [3.298, 7.931, 16.539], [5.287, 11.921, 18.087], [1.423, 11.917, 18.084], [5.265, 1.269, 18.082], [1.426, 1.26, 18.096], [5.251, 3.935, 18.086], [1.413, 3.945, 18.067], [5.248, 6.599, 18.038], [1.415, 6.593, 18.055], [5.271, 9.252, 18.064], [1.424, 9.262, 18.054], [3.35, 13.252, 19.418], [7.183, 13.256, 19.404], [3.325, 2.601, 19.411], [7.194, 2.606, 19.416], [3.34, 5.267, 19.386], [7.174, 5.267, 19.384], [3.344, 7.922, 19.382], [7.187, 7.923, 19.391], [3.354, 10.58, 19.401], [7.188, 10.571, 19.416], [5.262, 11.916, 20.745], [1.424, 11.921, 20.737], [5.259, 1.272, 20.728], [1.41, 1.266, 20.753], [5.262, 3.922, 20.734], [1.41, 3.94, 20.739], [5.265, 6.596, 20.711], [1.419, 6.599, 20.728], [5.268, 9.254, 20.738], [1.431, 9.255, 20.73], [3.372, 13.27, 22.18], [7.15, 13.267, 22.124], [3.347, 2.599, 22.173], [7.16, 2.603, 22.183], [3.391, 5.261, 22.152], [7.144, 5.257, 22.155], [3.383, 7.92, 22.249], [7.174, 7.924, 22.224], [3.36, 10.584, 22.22], [7.189, 10.591, 22.232]]}, "structure_relaxed_in_r2scan": {"lattice_angstrom": [[7.693, 0.0, 0.0], [0.0, 13.324, 0.0], [-2.406, 4.083, 39.116]], "species": ["V", "V", "V", "V", "V", "V", "V", "V", "V", "V", "Si", "Si", "Pd", "Pd", "Pd", "Pd", "Pd", "Pd", "Pd", "Pd", "Si", "Si", "Pd", "Pd", "Pd", "Pd", "Si", "Si", "Pd", "Si", "Pd", "Si", "Si", "Pd", "Pd", "Pd", "Pd", "Pd", "Si", "Pd", "Si", "Si", "Si", "Pd", "Si", "Pd", "Si", "Si", "Si", "Si", "Si", "Si", "Si", "Si", "Si", "Si", "Si", "Si", "Si", "Si", "Si", "Si", "Si", "Si", "Si", "Si", "Si", "Si", "Si", "Si", "Si", "Si", "Si", "Si", "Si", "Si", "Si", "Si", "Si", "Si", "Si", "Si", "Si", "Si", "Si", "Si", "Si", "Si", "Si", "Si", "Si", "Si", "Si", "Si", "Si", "Si", "Si", "Si", "Si", "Si", "Si", "Si", "Si", "Si", "Si", "Si", "Si", "Si", "Si", "Si", "Si", "Si", "Si", "Si", "Si", "Si", "Si", "Si", "Si", "Si", "Si", "Si", "Si", "Si", "Si", "Si", "Si", "Si", "Si", "Si", "Si", "Si", "Si", "Si", "Si", "Si", "Si", "Si", "Si", "Si", "Si", "Si", "Si", "Pd", "Pd", "Pd", "Si", "Si", "Pd", "Si", "Si", "Si", "Pd", "Pd", "Pd", "Pd", "Si", "Si", "Si", "Pd", "Pd", "Si", "Pd", "Pd", "Pd", "Si", "Pd", "Si", "Si", "Pd", "Pd", "Pd", "Pd", "Pd", "Pd", "Pd", "Pd", "Si", "Si", "V", "V", "V", "V", "V", "V", "V", "V", "V", "V", "Pd", "Pd", "Pd", "Pd", "Pd", "Pd", "Pd", "Pd", "Pd", "Pd", "Pd", "Pd", "Pd", "Pd", "Pd", "Pd", "Pd", "Pd", "Pd", "Pd", "V", "V", "V", "V", "V", "V", "V", "V", "V", "V", "Pd", "Pd", "Pd", "Pd", "Pd", "Pd", "Pd", "Pd", "Pd", "Pd", "Pd", "Pd", "Pd", "Pd", "Pd", "Pd", "Pd", "Pd", "Pd", "Pd"], "cartesian_positions_angstrom": [[3.828, 5.203, -15.694], [3.862, 7.821, -15.671], [3.888, 2.32, -15.736], [7.646, 10.485, -15.654], [7.626, 13.201, -15.606], [3.816, 10.519, -15.643], [3.849, 13.146, -15.638], [7.688, 5.165, -15.599], [7.706, 2.51, -15.561], [7.648, 7.925, -15.575], [1.979, 9.107, -14.494], [2.008, 1.122, -14.44], [1.741, 11.935, -14.238], [5.702, 11.726, -14.216], [5.773, 1.098, -14.218], [5.682, 6.408, -14.272], [2.282, 3.649, -14.114], [5.685, 9.063, -14.072], [1.986, 6.59, -14.114], [5.327, 3.728, -13.956], [7.676, 4.126, -13.395], [7.565, 7.488, -13.058], [0.356, 9.956, -12.919], [3.432, 10.252, -12.818], [3.63, 0.032, -12.9], [0.362, 1.854, -12.853], [3.777, 5.208, -12.912], [3.987, 7.758, -12.922], [7.266, 12.548, -12.165], [5.824, 10.529, -11.992], [6.424, 5.476, -11.842], [5.624, 1.006, -11.808], [1.878, 12.116, -11.761], [1.882, 7.996, -11.631], [1.545, 4.986, -11.687], [3.769, 2.758, -11.733], [3.993, 6.458, -10.785], [6.765, 2.85, -10.689], [2.038, 10.089, -10.557], [4.833, 12.307, -10.585], [3.021, 0.687, -10.579], [0.175, 6.764, -10.531], [1.652, 2.851, -10.501], [4.472, 9.337, -10.445], [0.431, 0.655, -10.453], [7.279, 9.226, -10.372], [4.916, 4.345, -10.367], [5.771, 9.896, -8.416], [3.87, 0.016, -8.35], [3.854, 6.66, -8.388], [5.831, 3.358, -8.303], [1.939, 10.028, -8.207], [1.922, 3.289, -8.191], [0.033, 6.715, -8.183], [7.71, 0.039, -8.215], [3.912, 11.106, -7.507], [3.852, 4.474, -7.483], [7.641, 11.094, -7.518], [5.759, 1.143, -7.488], [5.74, 7.751, -7.457], [1.989, 7.787, -7.463], [0.028, 4.472, -7.454], [1.957, 1.077, -7.401], [5.77, 7.773, -5.104], [1.923, 7.773, -5.104], [0.0, 11.104, -5.104], [5.77, 1.11, -5.104], [3.846, 11.104, -5.104], [1.923, 1.11, -5.104], [0.0, 4.442, -5.104], [3.846, 4.442, -5.104], [0.0, 8.883, -4.318], [3.846, 8.883, -4.318], [1.923, 12.214, -4.318], [0.0, 2.221, -4.318], [5.77, 12.214, -4.318], [3.846, 2.221, -4.318], [1.923, 5.552, -4.318], [5.77, 5.552, -4.318], [0.0, 8.883, -1.963], [3.846, 8.883, -1.963], [1.923, 12.214, -1.963], [0.0, 2.221, -1.963], [5.77, 12.214, -1.963], [3.846, 2.221, -1.963], [1.923, 5.552, -1.963], [5.77, 5.552, -1.963], [1.923, 9.993, -1.178], [5.77, 9.993, -1.178], [3.846, 13.324, -1.178], [1.923, 3.331, -1.178], [0.0, 0.0, -1.178], [5.77, 3.331, -1.178], [3.846, 6.662, -1.178], [0.0, 6.662, -1.178], [1.923, 9.993, 1.178], [5.77, 9.993, 1.178], [3.846, 13.324, 1.178], [1.923, 3.331, 1.178], [7.693, 13.324, 1.178], [5.77, 3.331, 1.178], [3.846, 6.662, 1.178], [7.693, 6.662, 1.178], [3.846, 11.104, 1.963], [0.0, 11.104, 1.963], [5.77, 1.11, 1.963], [3.846, 4.442, 1.963], [1.923, 1.11, 1.963], [0.0, 4.442, 1.963], [5.77, 7.773, 1.963], [1.923, 7.773, 1.963], [3.846, 11.104, 4.318], [7.693, 11.104, 4.318], [5.77, 1.11, 4.318], [3.846, 4.442, 4.318], [1.923, 1.11, 4.318], [7.693, 4.442, 4.318], [5.77, 7.773, 4.318], [1.923, 7.773, 4.318], [5.77, 12.214, 5.104], [1.923, 12.214, 5.104], [0.0, 2.221, 5.104], [5.77, 5.552, 5.104], [3.846, 2.221, 5.104], [1.923, 5.552, 5.104], [0.0, 8.883, 5.104], [3.846, 8.883, 5.104], [1.967, 12.243, 7.435], [7.762, 8.836, 7.415], [3.896, 2.218, 7.392], [5.815, 12.174, 7.488], [-0.014, 2.209, 7.439], [3.954, 8.844, 7.532], [5.737, 5.589, 7.525], [1.932, 5.596, 7.573], [1.994, 10.01, 8.073], [5.916, 9.963, 8.301], [3.889, 0.039, 8.232], [0.039, 13.317, 8.228], [1.961, 3.299, 8.162], [5.755, 3.356, 8.272], [7.635, 6.691, 8.403], [3.842, 6.686, 8.509], [6.27, 0.405, 10.097], [0.086, 2.944, 9.948], [1.192, 5.738, 10.363], [1.487, 10.417, 10.283], [6.692, 9.637, 10.552], [6.398, 7.079, 10.568], [3.806, 14.032, 10.49], [0.476, 12.48, 10.884], [2.517, 2.684, 10.458], [5.115, 3.121, 10.629], [3.456, 11.816, 11.4], [3.629, 7.042, 10.93], [0.998, 8.346, 11.506], [3.431, 4.733, 11.341], [6.818, 4.792, 11.29], [7.357, 1.487, 11.92], [6.161, 11.562, 11.952], [1.897, 0.705, 12.181], [3.062, 9.468, 11.879], [5.291, 9.023, 12.425], [1.35, 3.728, 12.368], [5.042, 0.867, 12.577], [1.37, 6.287, 12.832], [1.105, 10.998, 12.785], [5.307, 6.67, 12.786], [5.188, 3.436, 13.04], [7.03, 5.146, 13.748], [7.224, 2.45, 14.049], [3.457, 5.15, 13.744], [7.334, 7.942, 13.957], [3.099, 7.885, 13.794], [3.493, 10.66, 13.993], [7.304, 13.091, 13.947], [3.212, 2.392, 14.046], [6.926, 10.44, 14.057], [3.358, 13.155, 14.132], [5.278, 1.174, 15.379], [1.453, 9.394, 15.353], [1.438, 11.842, 15.364], [1.393, 6.461, 15.392], [1.407, 3.911, 15.293], [5.317, 11.95, 15.397], [5.232, 9.183, 15.383], [5.276, 6.631, 15.334], [5.234, 3.796, 15.49], [1.414, 1.153, 15.448], [7.193, 10.548, 16.626], [3.378, 10.55, 16.68], [7.213, 13.223, 16.671], [3.353, 13.222, 16.677], [7.204, 2.56, 16.699], [3.314, 2.567, 16.7], [7.156, 5.225, 16.573], [3.346, 5.226, 16.563], [7.216, 7.887, 16.638], [3.312, 7.887, 16.556], [5.284, 11.893, 18.096], [1.426, 11.885, 18.098], [5.269, 1.234, 18.104], [1.424, 1.232, 18.118], [5.258, 3.91, 18.113], [1.418, 3.926, 18.079], [5.25, 6.572, 18.06], [1.431, 6.565, 18.075], [5.276, 9.22, 18.084], [1.431, 9.232, 18.081], [3.34, 13.233, 19.459], [7.199, 13.231, 19.425], [3.335, 2.571, 19.436], [7.195, 2.6, 19.447], [3.355, 5.245, 19.409], [7.18, 5.238, 19.4], [3.342, 7.907, 19.427], [7.206, 7.902, 19.417], [3.366, 10.566, 19.433], [7.183, 10.559, 19.444], [5.269, 11.909, 20.771], [1.421, 11.897, 20.776], [5.26, 1.244, 20.781], [1.417, 1.25, 20.79], [5.263, 3.906, 20.775], [1.426, 3.926, 20.765], [5.281, 6.585, 20.75], [1.425, 6.584, 20.766], [5.277, 9.232, 20.766], [1.429, 9.236, 20.775], [3.329, 13.243, 22.249], [7.188, 13.241, 22.183], [3.342, 2.584, 22.215], [7.178, 2.586, 22.202], [3.39, 5.262, 22.179], [7.167, 5.247, 22.184], [3.368, 7.914, 22.301], [7.201, 7.914, 22.262], [3.373, 10.571, 22.186], [7.169, 10.574, 22.246]]}}, {"contact_face": "(013)", "contact_strains_percent": [-4.9, -5.7], "area_angstrom2": 51.3, "formula": "Pd36Si65V13", "electron_barrier_eV": 0.74, "hole_barrier_eV": 0.37, "interface_energy_J_per_m2": -1.99, "depth_of_the_deepest_atom_whose_bonding_differs_from_the_bulks_angstrom": 3.9, "k_mesh": [4, 4, 1], "largest_force_eV_per_angstrom": 0.077, "relaxation_settled": true, "thickest_mixed_layer_angstrom": 6.0, "contact_atoms": 49, "contact_atoms_over_3.6_angstrom_from_the_semiconductors": 3, "structure_from_the_learned_potential": {"lattice_angstrom": [[7.693, 0.0, 0.0], [-3.846, 6.662, 0.0], [3.977, -1.486, 37.306]], "species": ["Si", "Si", "Pd", "V", "Pd", "V", "V", "V", "Pd", "Si", "Si", "Si", "Pd", "Pd", "Pd", "Pd", "Si", "Si", "Pd", "Si", "Pd", "Pd", "Pd", "Si", "Pd", "Si", "Si", "Si", "Si", "Si", "Si", "Si", "Si", "Si", "Si", "Si", "Si", "Si", "Si", "Si", "Si", "Si", "Si", "Si", "Si", "Si", "Si", "Si", "Si", "Si", "Si", "Si", "Si", "Si", "Si", "Si", "Si", "Si", "Si", "Si", "Si", "Si", "Si", "Si", "Si", "Si", "Si", "Si", "Si", "Si", "Si", "Si", "Si", "Pd", "Pd", "Si", "Pd", "Pd", "Pd", "Si", "Si", "Si", "Si", "Pd", "Pd", "V", "Pd", "Pd", "Pd", "Pd", "Pd", "Si", "Si", "V", "V", "Si", "Pd", "Pd", "Pd", "V", "V", "V", "Pd", "Pd", "Pd", "Pd", "Pd", "Pd", "V", "V", "V", "Pd", "Pd", "Pd"], "cartesian_positions_angstrom": [[-1.757, 3.582, -15.991], [2.136, 1.417, -15.104], [0.73, 3.522, -15.771], [-0.385, 5.919, -15.45], [3.487, 3.578, -15.756], [2.229, 5.973, -15.316], [-2.941, 5.938, -15.318], [-0.434, 1.396, -14.59], [4.689, 1.529, -14.462], [0.791, 4.58, -13.626], [3.561, 4.916, -13.405], [3.202, 0.044, -13.191], [-1.68, 4.036, -13.608], [2.449, 2.748, -13.124], [5.682, -0.089, -12.498], [0.9, 0.296, -12.558], [-0.901, 2.126, -12.102], [3.75, 2.328, -10.999], [2.946, 4.552, -10.942], [0.448, 4.484, -11.248], [3.185, -0.043, -10.716], [1.265, 2.281, -10.559], [-1.953, 4.005, -10.718], [-3.054, 6.193, -10.298], [5.676, 1.303, -10.03], [3.827, 0.01, -8.342], [1.886, 3.336, -8.397], [-1.926, 3.384, -8.347], [-3.808, 6.668, -8.139], [5.749, 1.141, -7.482], [0.01, 4.46, -7.489], [1.969, 1.162, -7.438], [3.811, 4.4, -7.469], [1.923, 1.11, -5.104], [0.0, 4.442, -5.104], [5.77, 1.11, -5.104], [3.846, 4.442, -5.104], [3.846, 2.221, -4.318], [1.923, 5.552, -4.318], [0.0, 2.221, -4.318], [-1.923, 5.552, -4.318], [3.846, 2.221, -1.963], [1.923, 5.552, -1.963], [0.0, 2.221, -1.963], [-1.923, 5.552, -1.963], [-1.923, 3.331, -1.178], [-3.846, 6.662, -1.178], [1.923, 3.331, -1.178], [0.0, 6.662, -1.178], [-1.923, 3.331, 1.178], [-3.846, 6.662, 1.178], [1.923, 3.331, 1.178], [0.0, 6.662, 1.178], [0.0, 4.442, 1.963], [1.923, 1.11, 1.963], [3.846, 4.442, 1.963], [5.77, 1.11, 1.963], [0.0, 4.442, 4.318], [1.923, 1.11, 4.318], [3.846, 4.442, 4.318], [5.77, 1.11, 4.318], [1.923, 5.552, 5.104], [3.846, 2.221, 5.104], [-1.923, 5.552, 5.104], [0.0, 2.221, 5.104], [1.865, 5.533, 7.453], [-1.887, 5.551, 7.471], [-0.013, 2.247, 7.482], [3.82, 2.23, 7.488], [3.828, 6.62, 8.221], [5.75, 3.341, 8.279], [3.855, 0.034, 8.354], [1.918, 3.338, 8.334], [0.331, 1.636, 10.07], [-1.976, 5.944, 10.195], [3.078, 6.03, 10.533], [-1.869, 3.228, 10.645], [4.437, 0.239, 10.705], [2.254, 3.696, 10.676], [0.106, 4.579, 10.901], [2.108, 1.222, 11.663], [4.553, 4.812, 12.098], [6.295, 1.232, 11.977], [0.276, 2.934, 12.632], [3.941, 2.412, 12.5], [2.41, 5.548, 13.033], [-0.797, 5.65, 12.902], [0.952, 0.538, 13.855], [4.832, 4.196, 14.419], [5.985, 1.528, 14.261], [2.111, 3.338, 14.615], [-0.355, 3.603, 14.922], [3.348, 5.876, 15.445], [0.868, 5.852, 15.317], [2.453, -0.764, 15.626], [3.468, 1.242, 14.514], [0.952, 3.869, 17.13], [-1.612, 3.792, 17.107], [3.528, 3.92, 17.039], [-2.848, 6.046, 17.838], [2.235, 6.065, 17.811], [-0.332, 6.028, 17.909], [4.81, 1.413, 16.756], [2.259, 1.484, 16.756], [-0.288, 1.392, 16.607], [0.956, 6.446, 20.108], [-1.599, 6.536, 20.294], [3.541, 6.438, 20.067], [0.934, 1.826, 18.983], [6.116, 1.825, 19.017], [3.556, 1.862, 18.98], [4.86, 4.066, 19.598], [2.276, 4.027, 19.582], [-0.292, 4.05, 19.664]]}, "structure_relaxed_in_r2scan": {"lattice_angstrom": [[7.693, 0.0, 0.0], [-3.846, 6.662, 0.0], [3.84, -1.869, 37.386]], "species": ["Si", "Si", "Pd", "V", "Pd", "V", "V", "V", "Pd", "Si", "Si", "Si", "Pd", "Pd", "Pd", "Pd", "Si", "Si", "Pd", "Si", "Pd", "Pd", "Pd", "Si", "Pd", "Si", "Si", "Si", "Si", "Si", "Si", "Si", "Si", "Si", "Si", "Si", "Si", "Si", "Si", "Si", "Si", "Si", "Si", "Si", "Si", "Si", "Si", "Si", "Si", "Si", "Si", "Si", "Si", "Si", "Si", "Si", "Si", "Si", "Si", "Si", "Si", "Si", "Si", "Si", "Si", "Si", "Si", "Si", "Si", "Si", "Si", "Si", "Si", "Pd", "Pd", "Si", "Pd", "Pd", "Pd", "Si", "Si", "Si", "Si", "Pd", "Pd", "V", "Pd", "Pd", "Pd", "Pd", "Pd", "Si", "Si", "V", "V", "Si", "Pd", "Pd", "Pd", "V", "V", "V", "Pd", "Pd", "Pd", "Pd", "Pd", "Pd", "V", "V", "V", "Pd", "Pd", "Pd"], "cartesian_positions_angstrom": [[-1.786, 3.874, -16.09], [2.163, 1.672, -15.205], [0.694, 3.746, -15.866], [-0.43, 6.152, -15.521], [3.472, 3.807, -15.806], [2.076, 6.175, -15.398], [-3.003, 6.242, -15.37], [-0.395, 1.671, -14.59], [4.654, 1.742, -14.479], [0.677, 4.834, -13.701], [3.452, 5.154, -13.547], [3.126, 0.312, -13.236], [-1.762, 4.25, -13.702], [2.282, 2.932, -13.209], [5.606, 0.159, -12.516], [0.826, 0.436, -12.519], [-0.94, 2.32, -12.152], [3.607, 2.512, -11.007], [3.1, 4.792, -11.193], [0.584, 4.802, -11.303], [3.159, 0.132, -10.729], [1.245, 2.597, -10.566], [-1.766, 4.173, -10.743], [-2.995, 6.334, -10.251], [5.521, 1.554, -10.047], [3.832, 0.034, -8.349], [1.878, 3.293, -8.309], [-1.912, 3.407, -8.363], [-3.815, 6.64, -8.101], [5.763, 1.16, -7.504], [0.012, 4.477, -7.497], [1.959, 1.117, -7.412], [3.816, 4.381, -7.47], [1.923, 1.11, -5.104], [0.0, 4.442, -5.104], [5.77, 1.11, -5.104], [3.846, 4.442, -5.104], [3.846, 2.221, -4.318], [1.923, 5.552, -4.318], [0.0, 2.221, -4.318], [-1.923, 5.552, -4.318], [3.846, 2.221, -1.963], [1.923, 5.552, -1.963], [0.0, 2.221, -1.963], [-1.923, 5.552, -1.963], [-1.923, 3.331, -1.178], [-3.846, 6.662, -1.178], [1.923, 3.331, -1.178], [0.0, 6.662, -1.178], [-1.923, 3.331, 1.178], [-3.846, 6.662, 1.178], [1.923, 3.331, 1.178], [0.0, 6.662, 1.178], [0.0, 4.442, 1.963], [1.923, 1.11, 1.963], [3.846, 4.442, 1.963], [5.77, 1.11, 1.963], [0.0, 4.442, 4.318], [1.923, 1.11, 4.318], [3.846, 4.442, 4.318], [5.77, 1.11, 4.318], [1.923, 5.552, 5.104], [3.846, 2.221, 5.104], [-1.923, 5.552, 5.104], [0.0, 2.221, 5.104], [1.886, 5.516, 7.45], [-1.899, 5.553, 7.46], [-0.02, 2.254, 7.482], [3.812, 2.242, 7.495], [3.827, 6.633, 8.235], [5.74, 3.357, 8.263], [3.856, 0.02, 8.274], [1.899, 3.332, 8.348], [0.225, 1.628, 10.082], [-2.202, 5.943, 10.218], [2.9, 6.026, 10.551], [-1.898, 3.261, 10.647], [4.291, 0.258, 10.597], [2.166, 3.648, 10.73], [0.057, 4.635, 10.931], [1.893, 1.205, 11.775], [4.369, 4.64, 11.998], [6.144, 1.24, 11.94], [0.083, 2.937, 12.66], [3.865, 2.273, 12.496], [2.424, 5.588, 13.079], [-0.92, 5.738, 12.854], [0.922, 0.606, 14.052], [4.798, 4.216, 14.326], [5.856, 1.436, 14.259], [2.045, 3.263, 14.51], [-0.429, 3.373, 15.031], [3.329, 5.809, 15.466], [0.856, 5.643, 15.103], [2.525, -0.899, 15.729], [3.387, 1.16, 14.564], [0.708, 3.779, 17.154], [-1.874, 3.592, 17.102], [3.298, 3.83, 16.952], [-2.985, 5.882, 17.801], [2.061, 5.917, 17.781], [-0.5, 5.964, 18.033], [4.598, 1.199, 16.713], [2.048, 1.401, 16.729], [-0.487, 1.293, 16.648], [0.812, 6.27, 20.156], [-1.735, 6.389, 20.377], [3.404, 6.268, 20.059], [0.807, 1.657, 19.009], [5.962, 1.602, 18.965], [3.371, 1.754, 18.974], [4.68, 3.9, 19.571], [2.09, 3.904, 19.567], [-0.494, 3.888, 19.703]]}}], "notes_on_the_results": {"notes": ["in all of its cells the two crystals have mixed, so the interface isn't abrupt: the barrier there is that of the mixed layer found, and not of the contact's own crystal and face, and the interface energy includes the heat of that reaction, as far as this thin cell and short search let it go", "the search could add or remove atoms at the chemical potentials given, as if from a reservoir, and the interface energy includes what that gained; had the two crystals been their only source, with pure elements left over, the same cells would give −1.10 J/m², or less if those elements reacted in turn"]}, "run_times": ["structure search with the learned potential PET-MAD, 8 runs (114 to 239 atoms): 495 to 1,747 s each on 16 vCPUs (AMD EPYC, Intel Xeon).", "r²SCAN relaxation in our DFT code, 2 runs (114 to 239 atoms): 253 to 700 s each on 16 vCPUs (AMD EPYC, Intel Xeon).", "r²SCAN single point in our DFT code (239 atoms): 459 s on 60 vCPUs (AMD EPYC).", "r²SCAN single point in our DFT code (114 atoms): 155 s on 16 vCPUs (AMD EPYC)."]}